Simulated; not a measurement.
{"material": "PtCd", "structure_type": "space group P4/mmm", "space_group": "P4/mmm (123)", "method": "Plane-wave PAW DFT, on a perfect, fully ordered crystal. r²SCAN, PBEsol and RPBE each relaxed it at 0 K within its space group, and searched its primitive cell for a lower electronic or magnetic state. Each keeps its own lattice. The main method is r²SCAN, whose lattice and moments any further method takes, with no such search. Spin–orbit coupling is left out unless it's named. The linearised Boltzmann equation was solved with harmonic phonons and their couplings from density-functional perturbation theory. It leaves out thermal expansion, anharmonicity, defects, and scattering by other electrons or by spins. A mean resistivity is that of the mean conductivity. A mean free path is the Fermi surface's ρλ over the resistivity, unless it's weighted by the current.", "lab_check": "This method missed its lab check. At room temperature the main method differed from the measured phonon-limited resistivities of 10 compounds by a factor of 1.6 on average (7 too low). Studies of one compound can differ by 70%. It differed from 16 less certain values, most of which include defects' resistance, by a factor of 1.9 on average (15 too low).", "conventional_cell_by_method": {"r²SCAN": {"a_A": 2.9768, "c_A": 3.8414}, "PBEsol": {"a_A": 2.9443, "c_A": 3.8372}, "RPBE": {"a_A": 3.0312, "c_A": 3.9171}}, "primitive_cell_in_r²SCAN": {"vectors_A": [[2.9768, 0.0, 0.0], [0.0, 2.9768, 0.0], [0.0, 0.0, 3.8414]], "fractional_sites": [["Pt", 0.0, 0.0, 0.0], ["Cd", 0.5, 0.5, 0.5]]}, "by_method": {"r²SCAN": {"resistivity_uohm_cm": {"295 K": {"along a": 4.46, "along c": 2.67, "mean": 3.64}, "373 K": {"along a": 5.67, "along c": 3.39, "mean": 4.63}, "673 K": {"along a": 10.3, "along c": 6.11, "mean": 8.36}}, "at_295_K": {"mean_free_path_nm": {"along a": 28.2, "along c": 35.0}, "current_weighted_mean_free_path_nm": {"along a": 31.3, "along c": 36.5}}, "on_the_0_K_Fermi_surface": {"electron_phonon_coupling": 0.163, "transport_coupling": {"along a": 0.182, "along c": 0.161}, "log_mean_phonon_meV": 9.56, "squared_plasma_energy_eV2": {"along a": 45.3, "along c": 67.6}}}, "PBEsol": {"resistivity_uohm_cm": {"295 K": {"along a": 4.28, "along c": 2.52, "mean": 3.48}, "373 K": {"along a": 5.45, "along c": 3.21, "mean": 4.42}, "673 K": {"along a": 9.85, "along c": 5.79, "mean": 7.99}}, "at_295_K": {"mean_free_path_nm": {"along a": 28.6, "along c": 35.1}, "current_weighted_mean_free_path_nm": {"along a": 31.4, "along c": 36.6}}, "on_the_0_K_Fermi_surface": {"electron_phonon_coupling": 0.155, "transport_coupling": {"along a": 0.169, "along c": 0.151}, "log_mean_phonon_meV": 9.95, "squared_plasma_energy_eV2": {"along a": 43.8, "along c": 66.9}}}, "RPBE": {"resistivity_uohm_cm": {"295 K": {"along a": 5.56, "along c": 3.2, "mean": 4.46}, "373 K": {"along a": 7.04, "along c": 4.05, "mean": 5.65}, "673 K": {"along a": 12.7, "along c": 7.29, "mean": 10.2}}, "at_295_K": {"mean_free_path_nm": {"along a": 23.9, "along c": 30.2}, "current_weighted_mean_free_path_nm": {"along a": 26.6, "along c": 31.5}}, "on_the_0_K_Fermi_surface": {"electron_phonon_coupling": 0.174, "transport_coupling": {"along a": 0.2, "along c": 0.172}, "log_mean_phonon_meV": 8.49, "squared_plasma_energy_eV2": {"along a": 39.7, "along c": 59.6}}}, "r²SCAN with spin–orbit coupling": {"resistivity_uohm_cm": {"295 K": {"along a": 5.1, "along c": 3.13, "mean": 4.22}, "373 K": {"along a": 6.47, "along c": 3.97, "mean": 5.35}, "673 K": {"along a": 11.7, "along c": 7.15, "mean": 9.64}}, "at_295_K": {"mean_free_path_nm": {"along a": 25.7, "along c": 30.9}, "current_weighted_mean_free_path_nm": {"along a": 28.2, "along c": 32.1}}, "on_the_0_K_Fermi_surface": {"electron_phonon_coupling": 0.17, "transport_coupling": {"along a": 0.187, "along c": 0.168}, "log_mean_phonon_meV": 9.49, "squared_plasma_energy_eV2": {"along a": 41.3, "along c": 60.6}}}}, "mean_resistivity_at_295_K": {"range_across_methods_as_percent_of_their_mean": 25.0, "over_copper's_in_the_same_functional": {"r²SCAN": 2.2, "PBEsol": 2.14, "RPBE": 2.39, "r²SCAN with spin–orbit coupling": 2.54}}, "convergence_in_r²SCAN_at_295_K": {"meshes": {"electrons": [20, 20, 16], "phonons": [5, 5, 4], "scattering": [20, 20, 16]}, "compared_with": {"electrons": [28, 28, 24], "phonons": [7, 7, 6], "scattering": [28, 28, 24]}, "largest_change_of_the_resistivity_along_an_axis_percent": -0.2}, "run_times": ["r²SCAN relaxation of the crystal, with a search for lower electronic states, in the DFT code (2 atoms): 31 s on 32 vCPUs (AMD EPYC).", "PBEsol relaxation of the crystal, with a search for lower electronic states, in the DFT code (2 atoms): 51 s on 32 vCPUs (AMD EPYC 9755).", "RPBE relaxation of the crystal, with a search for lower electronic states, in the DFT code (2 atoms): 26 s on 32 vCPUs (Intel Xeon).", "r²SCAN phonons and phonon-limited resistivity, in the DFT code, 3 runs (2 atoms): 66 to 178 s each on one H100.", "PBEsol phonons and phonon-limited resistivity, in the DFT code (2 atoms): 37 s on one H100.", "RPBE phonons and phonon-limited resistivity, in the DFT code, 2 runs (2 atoms): 39 to 62 s each on one H100.", "r²SCAN with spin–orbit coupling phonons and phonon-limited resistivity, in the DFT code (2 atoms): 865 s on 32 vCPUs (AMD EPYC).", "PBEsol phonons and phonon-limited resistivity, in the DFT code (2 atoms): 367 s on 32 vCPUs (Intel Xeon).", "r²SCAN with spin–orbit coupling phonons and phonon-limited resistivity, in the DFT code (2 atoms): 103 s on one H100."]}